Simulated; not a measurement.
{"formula": "Y6PdSe2S3", "space_group": "C2/m", "property": "relaxed structure and formation energy", "method": {"name": "r²SCAN", "program": "dft", "known_error": "On compounds other than oxides and halides in our tests, it missed measured formation enthalpies by 0.06 eV per atom and volumes by 1.6% on average. Its competing phases and elements may have used any of our builds. Put on one zero, their energies agreed within 0.13 meV per atom in nine of ten, but about one magnetic run in fifty ended in another state."}, "notes": ["A learned potential took the relaxation's first steps, and DFT finished it. No distortion of lower symmetry was looked for, except any that an order of spins or orbitals brings, so the crystal may be unstable against one.", "The hull is built from a list of measured and predicted phases of these elements, in the same method. Most of those were relaxed by a learned potential and then loosely by DFT, which in a few left the potential's cell as it was.", "In our tests the cohesive energies of 22 transition metals missed by 0.4 eV per atom on average, and a compound carries its elements' errors in proportion.", "The states at the Fermi level are averaged over about 0.1 eV.", "A label such as Y1 counts that element's sites, in the structure's order.", "Our list of phases has no other structure of this formula, so none was compared."], "structure": {"cell": {"a": 17.509, "b": 3.951, "c": 8.07, "beta": 103.2}, "sites": [["Y", "4i", 0.1633, 0, 0.5954], ["Y", "4i", 0.1675, 0, 0.0739], ["Y", "4i", 0.4968, 0, 0.2445], ["Pd", "2a", 0, 0, 0], ["Se", "4i", 0.3322, 0, 0.6616], ["S", "2c", 0, 0, 0.5], ["S", "4i", 0.33, 0, 0.1659]], "relaxed_in": "r²SCAN", "before_relaxation": {"source": "a calculated one from the Alexandria database", "space_group": "C2/m", "cell": {"a": 17.559, "b": 3.953, "c": 8.111, "beta": 103.41}, "sites": [["Y", "4i", 0.1626, 0, 0.5942], ["Y", "4i", 0.1684, 0, 0.0743], ["Y", "4i", 0.4964, 0, 0.2491], ["Pd", "2a", 0, 0, 0], ["Se", "4i", 0.3324, 0, 0.663], ["S", "2c", 0, 0, 0.5], ["S", "4i", 0.3307, 0, 0.1656]]}}, "values": {"formation_energy_eV_per_atom": -1.94, "energy_above_hull_meV_per_atom": 27, "cohesive_energy_eV_per_atom": 5.5, "band_gap_eV": 0.0, "states_at_fermi_level_per_eV_per_atom": 0.46, "unenhanced_sommerfeld_coefficient_mJ_per_K2_per_mol_of_atoms": 1.09, "density_g_per_cm3": 5.46, "volume_Å3_per_atom": 22.64, "magnetic_order": "none", "dimensions_of_bonding": 3, "is_polar": false, "nearest_neighbours_Å": {"Y–S": 2.74, "Y–Pd": 2.8, "Y–Se": 2.88}, "neighbours": {"Y1": "3 S (2 at 2.74 and 1 at 2.79 Å) and 3 Se at 2.88 Å [YS₃Se₃ octahedron, angles 86 to 94°]", "Y2": "3 S at 2.77 Å, 1 Pd at 2.86 Å and 2 Se at 2.91 Å", "Y3": "2 Pd at 2.80 Å, 3 S (1 at 2.84 and 2 at 2.85 Å) and 1 Se at 2.92 Å", "Pd": "6 Y (4 at 2.80 and 2 at 2.86 Å) [octahedron]", "Se": "6 Y (3 at 2.88, 2 at 2.91 and 1 at 2.92 Å)", "S1": "6 Y (2 at 2.79 and 4 at 2.85 Å)", "S2": "6 Y (2 at 2.74, 3 at 2.77 and 1 at 2.84 Å)"}, "shortest_distances_of_other_pairs_Å": {"Y–Y": 3.84, "Pd–Pd": 3.95}, "lowest_mixture_of_other_formulas": [{"formula": "Y4SeS3", "space_group": "P6_3/mmc", "share_of_atoms": 0.667, "formation_energy_eV_per_atom": -2.21, "structure_is_from": "Alexandria"}, {"formula": "Y6PdSe5", "space_group": "C2/m", "share_of_atoms": 0.2, "formation_energy_eV_per_atom": -1.854, "structure_is_from": "Alexandria"}, {"formula": "YPd", "space_group": "Cmcm", "share_of_atoms": 0.133, "formation_energy_eV_per_atom": -0.921, "structure_is_from": "the Materials Project"}], "energy_above_that_mixture_meV_per_atom": 27}, "notes_on_the_results": {"notes": ["Through its 3 Se and 3 S, Y1 shares edges with 12 Y, and corners with 6 Y (Y–S/Se–Y 176 to 180°). Through its 2 Se and 3 S, Y2 shares edges with 8 Y, and corners with 9 Y (Y–S/Se–Y 89 to 178°). Through its 1 Se and 3 S, Y3 shares edges with 5 Y, and corners with 10 Y (Y–S/Se–Y 88 to 180°). That count leaves out Pd.", "The formation energy is relative to hcp Y (ferromagnetic in r²SCAN, unlike the real metal; the moments lower that metal by about 40 meV per Y atom), fcc Pd (ferromagnetic in r²SCAN, unlike the real metal; the moments lower that metal by about 10 meV per Pd atom), trigonal Se and orthorhombic S₈.", "No lower state came from starting with parallel or opposed spins."]}, "run_times": {"relaxation_and_ground_state": ["The learned potential PET-MAD, first guess at the structure, which DFT may not use (12 atoms): 11 s on 4 vCPUs (AMD EPYC).", "r²SCAN single point, 4 runs (12 atoms): from 15 s (135 k-points, light settings) to 25 s (36 k-points, spin-polarised) on 4 vCPUs (AMD EPYC), summing to 74 s.", "r²SCAN single point, 9 runs: from 10 s (12 atoms, 135 k-points, spin-polarised, light settings) to 37 s (24 atoms, 80 k-points, spin-polarised, light settings) on 16 vCPUs (AMD EPYC), summing to 2.4 min.", "r²SCAN relaxation (12 atoms, 160 k-points, 5 steps): 17 s on 16 vCPUs (AMD EPYC).", "r²SCAN single point with band energies (12 atoms, 200 k-points, bands at 239 k-points): 16 s on 16 vCPUs (AMD EPYC).", "Together these used 53 vCPU-minutes."]}}